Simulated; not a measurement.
{"formula": "Ti3Nb3Ir2", "space_group": "R32", "property": "Bader charges", "method": {"name": "r²SCAN, with Bader's analysis of the density", "program": "our DFT code", "known_error": "In our tests on over 100 crystals, our DFT code's and VASP's mean charges of an element differed by 0.01 e in the median, and by about 0.3 e at most, in perchlorates, where our DFT code's match a calculation with all the electrons."}, "notes": ["A Bader charge is not an oxidation state: in a salt it's usually smaller, and in an alloy it also counts how the atoms share the space.", "Our own script averages the atoms' charges, and gives any maximum of the density on a bond between two like atoms of a non-metal or metalloid to those atoms.", "Electrons between the atoms, as in an electride, count as an atom's unless the density has a maximum there.", "The values leave out spin–orbit coupling."], "values": {"mean_charges_e": {"Ti": 1.18, "Nb": 0.5, "Ir": -2.52}, "mean_basin_volumes_Å3": {"Ti": 10.4, "Nb": 16.0, "Ir": 25.4}}, "structure": {"cell": {"a": 7.159, "c": 8.787}, "sites": [["Ti", "9d", 0.2464, 0, 0], ["Nb", "9e", 0.7459, 0, 0.5], ["Ir", "6c", 0, 0, 0.252]], "relaxed_in": "r²SCAN", "starting_structure": "a calculated one from the Open Quantum Materials Database"}, "ground_state": {"method": "r²SCAN", "program": "our DFT code", "energy_above_hull_meV_per_atom": 0, "magnetic_order": "none"}, "run_times": {"this_property": ["Our DFT code, r²SCAN single point with Bader charges (8 atoms, 686 k-points): 41 s on 4 vCPUs (AMD EPYC)."]}}